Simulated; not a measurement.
{"material": "In on β-Ga₂O₃(010)", "family": "contacts to zinc oxide and gallium oxide", "design": {"semiconductor": "beta-Ga2O3", "face": "(010)", "contact": "In"}, "name": "In on β-Ga₂O₃(010)", "semiconductor": "beta-Ga2O3", "semiconductor_face": "(010)", "contact": "In", "contact_structure": "body-centred tetragonal", "contact_space_group": "I4/mmm", "spin": "none, so any magnetic order is left out", "terminating_element": null, "segregated_element": null, "method": "Periodic cells of alternating semiconductor and contact, each with two interfaces and its own orientation of the contact, which takes the strain. The learned potential PET-MAD chose each cell's endings and arrangement. The DFT code then relaxed all but the semiconductor's middle in r²SCAN (PAW, 480 eV). A barrier joins r²SCAN's Fermi level to the bulk's HSE06 band edges through the electrostatic potential in that middle. It and the interface energy are means of the cell's two interfaces. The interface energy is against the bulk semiconductor and the strained contact, whose strain energy is the learned potential's, at the chemical potentials given, which are in the middle of any range that is left free, and against the pure element for any added atoms. That with no reservoir has each cell at the potentials that favour it least, of those that the two crystals allow. A relaxation has settled once its forces are under 0.12 eV/Å and the next step promises under 0.03 eV, or once they are under 0.35 eV/Å and two steps have gained under 0.03 eV.", "check_against_measurements": {"summary": "This method failed its comparison with measurements on such contacts. Against published electron barriers of 28 contacts on ZnO and β-Ga₂O₃, it was 0.57 eV off (root mean square), and 0.28 eV too low on average. The difference between two contacts was 0.75 eV off, which is worse than the 0.25 eV of predicting none, as it makes barriers vary with the metal far more than measured ones do. Compounds and interface energies are unchecked. That comparison came before the search was made to favour stoichiometric faces, and a rerun of most of its cases was still worse than predicting none. The calculated gaps of ZnO and β-Ga₂O₃ are only 2.50 and 4.19 eV, against a measured 3.35 (as quoted in Allen's thesis, University of Canterbury, 2008) and 4.88 (as quoted by Mock et al., Physical Review B 96, 245205, 2017), so hole barriers are probably too low. So these values are this method's, and aren't known to be a real contact's.", "properties": {}}, "notes": ["every interface is clean and at 0 K; the search lets the outer 3 to 4 Å of each crystal mix, which for a reactive metal can take up most or all of the contact, as that may be only 11 Å thick", "the search is short and can miss the lowest arrangement, and the barriers have no image lowering or band bending", "the k-mesh is shifted to leave out the zone's centre, so states at a band's very edge aren't sampled; a negative barrier means that the Fermi level lies in the band, and its size is rough", "in choosing the cells, any more or less O than a stoichiometric face has was priced at whichever end of the semiconductor's range of chemical potentials favours it least"], "caution": "Some of these results are doubtful; see the notes after them.", "electron_barrier_eV": 0.75, "hole_barrier_eV": 3.44, "hse06_band_gap_eV": 4.19, "interface_energy_J_per_m2": 1.13, "interface_energy_with_no_reservoir_J_per_m2": 1.13, "values_are": "means over the cells", "cells_without_a_result": 0, "barrier_standard_error_eV": 0.14, "barrier_standard_error_is": "from the 0.27 eV by which such a contact's cells usually scatter", "chemical_potentials_against_the_elements_eV": {"Ga": -2.61, "O": -1.74, "In": 0.0}, "cells": [{"contact_face": "(101)", "contact_strains_percent": [4.9, -2.6], "area_angstrom2": 69.1, "formula": "Ga68In44O102", "electron_barrier_eV": 0.72, "hole_barrier_eV": 3.47, "interface_energy_J_per_m2": 1.12, "k_mesh": [6, 2, 1], "largest_force_eV_per_angstrom": 0.035, "relaxation_settled": true, "thickest_mixed_layer_angstrom": 0.0, "contact_atoms": 44, "contact_atoms_over_3.6_angstrom_from_the_semiconductors": 32, "structure_from_the_learned_potential": {"lattice_angstrom": [[5.808, 0.0, 0.0], [2.884, 11.902, 0.0], [-0.871, 4.938, 43.321]], "species": ["In", "In", "In", "In", "In", "In", "In", "In", "In", "In", "In", "In", "In", "In", "In", "Ga", "Ga", "O", "O", "O", "O", "O", "O", "Ga", "Ga", "O", "O", "Ga", "O", "Ga", "Ga", "Ga", "O", "O", "O", "O", "Ga", "Ga", "O", "O", "O", "O", "O", "Ga", "Ga", "O", "O", "O", "Ga", "O", "O", "Ga", "Ga", "O", "Ga", "Ga", "Ga", "Ga", "Ga", "O", "O", "O", "O", "O", "O", "Ga", "Ga", "Ga", "Ga", "O", "O", "O", "O", "O", "O", "Ga", "Ga", "Ga", "Ga", "O", "O", "O", "O", "O", "O", "Ga", "Ga", "Ga", "Ga", "O", "O", "O", "O", "O", "O", "Ga", "Ga", "Ga", "Ga", "O", "O", "O", "O", "O", "O", "Ga", "Ga", "Ga", "Ga", "O", "O", "O", "O", "O", "O", "Ga", "Ga", "Ga", "Ga", "O", "O", "O", "O", "O", "O", "Ga", "Ga", "Ga", "Ga", "O", "O", "O", "O", "O", "O", "Ga", "Ga", "Ga", "Ga", "O", "O", "O", "O", "O", "O", "Ga", "O", "Ga", "Ga", "O", "O", "Ga", "O", "O", "O", "Ga", "Ga", "O", "O", "O", "O", "O", "Ga", "O", "Ga", "O", "O", "O", "Ga", "Ga", "Ga", "O", "Ga", "O", "O", "Ga", "Ga", "O", "O", "O", "O", "O", "O", "Ga", "Ga", "In", "In", "In", "In", "In", "In", "In", "In", "In", "In", "In", "In", "In", "In", "In", "In", "In", "In", "In", "In", "In", "In", "In", "In", "In", "In", "In", "In", "In"], "cartesian_positions_angstrom": [[5.599, 7.961, -17.808], [6.199, 4.608, -17.827], [6.217, 1.228, -17.769], [3.071, 2.884, -17.914], [6.127, 11.252, -17.631], [2.942, 6.394, -17.491], [3.092, 9.804, -17.137], [7.02, 7.956, -15.298], [4.318, 4.332, -15.466], [4.304, 1.273, -15.294], [4.406, 11.658, -15.018], [3.977, 7.148, -14.22], [1.319, 2.452, -13.953], [6.987, 5.382, -13.966], [7.297, 10.374, -13.836], [4.356, 10.878, -12.338], [4.412, 1.071, -12.363], [2.911, 5.856, -12.29], [2.925, 2.279, -12.302], [5.887, 9.766, -12.14], [5.884, 5.929, -12.174], [2.787, 9.92, -12.153], [5.975, 2.046, -12.146], [5.667, 7.838, -12.004], [3.075, 4.069, -11.824], [4.419, 11.875, -10.746], [4.318, 0.09, -10.757], [2.863, 6.946, -10.736], [7.133, 7.988, -10.698], [7.356, 10.037, -10.666], [5.867, 4.936, -10.633], [1.313, 1.874, -10.618], [4.452, 7.849, -10.589], [1.601, 3.883, -10.602], [4.308, 3.991, -10.474], [5.93, 9.83, -9.187], [4.353, 10.836, -9.193], [4.339, 1.068, -9.18], [2.762, 2.066, -9.162], [2.729, 9.982, -9.157], [2.846, 5.977, -9.151], [5.956, 1.936, -9.116], [5.882, 5.927, -9.092], [5.701, 7.85, -9.053], [2.998, 4.052, -8.987], [4.394, 11.834, -7.641], [4.3, 0.056, -7.638], [7.118, 8.034, -7.629], [2.883, 7.033, -7.621], [4.487, 7.922, -7.586], [1.581, 3.872, -7.595], [5.815, 4.874, -7.578], [7.344, 10.034, -7.602], [4.216, 3.98, -7.542], [1.355, 1.855, -7.581], [4.344, 10.828, -6.084], [4.346, 1.066, -6.084], [2.978, 4.066, -6.032], [5.705, 7.848, -6.05], [2.732, 9.95, -6.094], [5.957, 1.948, -6.088], [5.929, 9.84, -6.106], [2.762, 2.055, -6.098], [2.844, 6.003, -6.098], [5.859, 5.916, -6.078], [5.802, 4.873, -4.557], [2.89, 7.029, -4.557], [7.328, 10.013, -4.557], [1.364, 1.888, -4.557], [4.192, 3.996, -4.557], [4.5, 7.906, -4.557], [1.58, 3.888, -4.557], [7.111, 8.013, -4.557], [4.309, 0.045, -4.557], [4.382, 11.857, -4.557], [4.339, 10.824, -3.038], [4.352, 1.078, -3.038], [2.982, 4.062, -3.038], [5.709, 7.839, -3.038], [2.729, 9.947, -3.038], [5.962, 1.955, -3.038], [5.926, 9.839, -3.038], [2.766, 2.062, -3.038], [2.847, 5.996, -3.038], [5.844, 5.906, -3.038], [5.802, 4.873, -1.519], [2.89, 7.029, -1.519], [7.328, 10.013, -1.519], [1.364, 1.888, -1.519], [4.192, 3.996, -1.519], [4.5, 7.906, -1.519], [1.58, 3.888, -1.519], [7.111, 8.013, -1.519], [4.309, 0.045, -1.519], [4.382, 11.857, -1.519], [4.339, 10.824, 0.0], [4.352, 1.078, 0.0], [2.982, 4.062, 0.0], [5.709, 7.839, 0.0], [2.729, 9.947, 0.0], [5.962, 1.955, 0.0], [5.926, 9.839, 0.0], [2.766, 2.062, 0.0], [2.847, 5.996, 0.0], [5.844, 5.906, 0.0], [5.802, 4.873, 1.519], [2.89, 7.029, 1.519], [7.328, 10.013, 1.519], [1.364, 1.888, 1.519], [4.192, 3.996, 1.519], [4.5, 7.906, 1.519], [1.58, 3.888, 1.519], [7.111, 8.013, 1.519], [4.309, 0.045, 1.519], [4.382, 11.857, 1.519], [4.339, 10.824, 3.038], [4.352, 1.078, 3.038], [2.982, 4.062, 3.038], [5.709, 7.839, 3.038], [2.729, 9.947, 3.038], [5.962, 1.955, 3.038], [5.926, 9.839, 3.038], [2.766, 2.062, 3.038], [2.847, 5.996, 3.038], [5.844, 5.906, 3.038], [5.802, 4.873, 4.557], [2.89, 7.029, 4.557], [7.328, 10.013, 4.557], [1.364, 1.888, 4.557], [4.192, 3.996, 4.557], [4.5, 7.906, 4.557], [1.58, 3.888, 4.557], [7.111, 8.013, 4.557], [4.309, 0.045, 4.557], [4.382, 11.857, 4.557], [4.346, 10.836, 6.085], [4.346, 1.074, 6.084], [2.986, 4.054, 6.05], [5.713, 7.835, 6.03], [2.734, 9.955, 6.087], [5.958, 1.952, 6.093], [5.929, 9.845, 6.099], [2.762, 2.062, 6.108], [2.836, 5.985, 6.078], [5.853, 5.898, 6.099], [7.336, 10.047, 7.579], [4.475, 7.92, 7.539], [1.345, 1.868, 7.602], [2.876, 7.026, 7.579], [7.111, 8.029, 7.595], [4.204, 3.981, 7.588], [5.808, 4.87, 7.624], [1.573, 3.866, 7.632], [4.398, 11.848, 7.639], [4.301, 0.068, 7.641], [5.692, 7.851, 8.982], [2.99, 4.052, 9.057], [2.81, 5.974, 9.094], [2.739, 9.969, 9.11], [5.848, 5.926, 9.154], [5.963, 1.918, 9.158], [5.931, 9.837, 9.16], [4.356, 10.838, 9.181], [2.763, 2.072, 9.192], [4.338, 1.066, 9.194], [4.373, 7.915, 10.46], [7.088, 8.026, 10.601], [4.24, 4.058, 10.593], [7.389, 10.027, 10.612], [2.817, 6.966, 10.636], [1.336, 1.865, 10.668], [1.558, 3.916, 10.704], [5.829, 4.961, 10.744], [4.375, 11.809, 10.762], [4.273, 0.022, 10.745], [5.6, 7.844, 11.812], [3.027, 4.067, 12.009], [2.713, 9.849, 12.146], [5.901, 1.979, 12.15], [2.803, 2.136, 12.142], [2.816, 5.976, 12.179], [5.75, 9.616, 12.328], [5.788, 6.067, 12.284], [4.271, 10.831, 12.372], [4.331, 1.023, 12.336], [1.384, 1.512, 13.833], [7.455, 6.486, 13.94], [7.372, 9.421, 13.957], [4.632, 4.683, 14.302], [4.277, 0.219, 15.0], [4.378, 10.601, 15.302], [4.365, 7.528, 15.476], [1.617, 3.929, 15.3], [5.579, 2.064, 17.139], [5.73, 5.483, 17.534], [2.57, 0.636, 17.628], [2.482, 10.654, 17.785], [2.478, 7.274, 17.836], [5.617, 9.005, 17.92], [3.068, 3.914, 17.801], [3.517, 9.133, 20.332], [6.214, 11.097, 20.372], [0.435, 0.746, 20.204], [3.504, 2.419, 20.421], [6.423, 4.011, 20.207], [3.64, 5.761, 20.388], [6.44, 7.391, 20.511], [7.219, 9.465, 22.83], [4.213, 11.074, 22.932], [4.358, 0.92, 23.141], [1.472, 2.526, 22.916], [4.532, 4.188, 23.128], [1.634, 5.752, 22.953], [4.33, 7.697, 23.002]]}, "structure_relaxed_in_r2scan": {"lattice_angstrom": [[5.808, 0.0, 0.0], [2.884, 11.902, 0.0], [-1.023, 4.714, 43.273]], "species": ["In", "In", "In", "In", "In", "In", "In", "In", "In", "In", "In", "In", "In", "In", "In", "Ga", "Ga", "O", "O", "O", "O", "O", "O", "Ga", "Ga", "O", "O", "Ga", "O", "Ga", "Ga", "Ga", "O", "O", "O", "O", "Ga", "Ga", "O", "O", "O", "O", "O", "Ga", "Ga", "O", "O", "O", "Ga", "O", "O", "Ga", "Ga", "O", "Ga", "Ga", "Ga", "Ga", "Ga", "O", "O", "O", "O", "O", "O", "Ga", "Ga", "Ga", "Ga", "O", "O", "O", "O", "O", "O", "Ga", "Ga", "Ga", "Ga", "O", "O", "O", "O", "O", "O", "Ga", "Ga", "Ga", "Ga", "O", "O", "O", "O", "O", "O", "Ga", "Ga", "Ga", "Ga", "O", "O", "O", "O", "O", "O", "Ga", "Ga", "Ga", "Ga", "O", "O", "O", "O", "O", "O", "Ga", "Ga", "Ga", "Ga", "O", "O", "O", "O", "O", "O", "Ga", "Ga", "Ga", "Ga", "O", "O", "O", "O", "O", "O", "Ga", "Ga", "Ga", "Ga", "O", "O", "O", "O", "O", "O", "Ga", "O", "Ga", "Ga", "O", "O", "Ga", "O", "O", "O", "Ga", "Ga", "O", "O", "O", "O", "O", "Ga", "O", "Ga", "O", "O", "O", "Ga", "Ga", "Ga", "O", "Ga", "O", "O", "Ga", "Ga", "O", "O", "O", "O", "O", "O", "Ga", "Ga", "In", "In", "In", "In", "In", "In", "In", "In", "In", "In", "In", "In", "In", "In", "In", "In", "In", "In", "In", "In", "In", "In", "In", "In", "In", "In", "In", "In", "In"], "cartesian_positions_angstrom": [[5.427, 8.1, -17.697], [6.282, 4.738, -17.9], [6.259, 1.263, -17.757], [3.11, 2.881, -18.001], [6.145, 11.377, -17.601], [2.909, 6.483, -17.461], [2.996, 9.917, -17.202], [7.09, 8.049, -15.346], [4.351, 4.448, -15.617], [4.332, 1.428, -15.38], [4.463, 11.553, -15.064], [3.949, 7.092, -14.098], [1.309, 2.416, -13.982], [6.904, 5.369, -14.021], [7.245, 10.458, -13.802], [4.336, 10.877, -12.358], [4.382, 1.035, -12.362], [2.915, 5.864, -12.258], [2.868, 2.231, -12.2], [5.875, 9.767, -12.079], [5.9, 5.951, -12.16], [2.765, 9.912, -12.137], [5.938, 2.046, -12.151], [5.609, 7.854, -11.99], [3.036, 4.059, -11.849], [4.403, 11.87, -10.746], [4.312, 0.071, -10.724], [2.836, 6.946, -10.714], [7.101, 7.984, -10.646], [7.35, 10.028, -10.657], [5.848, 4.936, -10.641], [1.318, 1.871, -10.661], [4.424, 7.851, -10.54], [1.588, 3.891, -10.572], [4.281, 4.004, -10.489], [5.925, 9.835, -9.137], [4.348, 10.843, -9.203], [4.346, 1.067, -9.181], [2.764, 2.063, -9.125], [2.728, 9.979, -9.134], [2.83, 5.973, -9.126], [5.968, 1.928, -9.121], [5.862, 5.922, -9.085], [5.698, 7.848, -9.059], [2.994, 4.047, -9.007], [4.391, 11.838, -7.637], [4.302, 0.057, -7.628], [7.114, 8.028, -7.597], [2.883, 7.027, -7.614], [4.488, 7.911, -7.567], [1.581, 3.875, -7.572], [5.812, 4.876, -7.581], [7.336, 10.034, -7.609], [4.211, 3.986, -7.54], [1.361, 1.858, -7.602], [4.342, 10.832, -6.095], [4.35, 1.068, -6.092], [2.976, 4.059, -6.05], [5.71, 7.849, -6.064], [2.726, 9.962, -6.082], [5.966, 1.937, -6.08], [5.928, 9.845, -6.078], [2.764, 2.053, -6.074], [2.844, 5.998, -6.082], [5.852, 5.914, -6.068], [5.802, 4.873, -4.557], [2.89, 7.029, -4.557], [7.328, 10.013, -4.557], [1.364, 1.888, -4.557], [4.192, 3.996, -4.557], [4.5, 7.906, -4.557], [1.58, 3.888, -4.557], [7.111, 8.013, -4.557], [4.309, 0.045, -4.557], [4.382, 11.857, -4.557], [4.339, 10.824, -3.038], [4.352, 1.078, -3.038], [2.982, 4.062, -3.038], [5.709, 7.839, -3.038], [2.729, 9.947, -3.038], [5.962, 1.955, -3.038], [5.926, 9.839, -3.038], [2.766, 2.062, -3.038], [2.847, 5.996, -3.038], [5.844, 5.906, -3.038], [5.802, 4.873, -1.519], [2.89, 7.029, -1.519], [7.328, 10.013, -1.519], [1.364, 1.888, -1.519], [4.192, 3.996, -1.519], [4.5, 7.906, -1.519], [1.58, 3.888, -1.519], [7.111, 8.013, -1.519], [4.309, 0.045, -1.519], [4.382, 11.857, -1.519], [4.339, 10.824, 0.0], [4.352, 1.078, 0.0], [2.982, 4.062, 0.0], [5.709, 7.839, 0.0], [2.729, 9.947, 0.0], [5.962, 1.955, 0.0], [5.926, 9.839, 0.0], [2.766, 2.062, 0.0], [2.847, 5.996, 0.0], [5.844, 5.906, 0.0], [5.802, 4.873, 1.519], [2.89, 7.029, 1.519], [7.328, 10.013, 1.519], [1.364, 1.888, 1.519], [4.192, 3.996, 1.519], [4.5, 7.906, 1.519], [1.58, 3.888, 1.519], [7.111, 8.013, 1.519], [4.309, 0.045, 1.519], [4.382, 11.857, 1.519], [4.339, 10.824, 3.038], [4.352, 1.078, 3.038], [2.982, 4.062, 3.038], [5.709, 7.839, 3.038], [2.729, 9.947, 3.038], [5.962, 1.955, 3.038], [5.926, 9.839, 3.038], [2.766, 2.062, 3.038], [2.847, 5.996, 3.038], [5.844, 5.906, 3.038], [5.802, 4.873, 4.557], [2.89, 7.029, 4.557], [7.328, 10.013, 4.557], [1.364, 1.888, 4.557], [4.192, 3.996, 4.557], [4.5, 7.906, 4.557], [1.58, 3.888, 4.557], [7.111, 8.013, 4.557], [4.309, 0.045, 4.557], [4.382, 11.857, 4.557], [4.342, 10.835, 6.092], [4.35, 1.07, 6.095], [2.982, 4.053, 6.064], [5.716, 7.843, 6.049], [2.726, 9.966, 6.08], [5.965, 1.94, 6.082], [5.928, 9.849, 6.075], [2.764, 2.057, 6.077], [2.839, 5.988, 6.068], [5.848, 5.905, 6.082], [7.332, 10.044, 7.602], [4.481, 7.916, 7.54], [1.356, 1.869, 7.608], [2.88, 7.026, 7.58], [7.111, 8.027, 7.572], [4.205, 3.992, 7.566], [5.81, 4.877, 7.614], [1.578, 3.875, 7.597], [4.39, 11.847, 7.628], [4.302, 0.064, 7.637], [5.699, 7.857, 9.006], [2.994, 4.054, 9.058], [2.83, 5.98, 9.085], [2.726, 9.975, 9.121], [5.862, 5.931, 9.125], [5.965, 1.924, 9.134], [5.929, 9.839, 9.125], [4.348, 10.836, 9.18], [2.769, 2.067, 9.135], [4.345, 1.059, 9.202], [4.41, 7.9, 10.487], [7.105, 8.014, 10.571], [4.27, 4.054, 10.538], [7.378, 10.033, 10.662], [2.844, 6.966, 10.641], [1.344, 1.877, 10.656], [1.592, 3.922, 10.645], [5.857, 4.959, 10.714], [4.383, 11.834, 10.722], [4.292, 0.032, 10.745], [5.656, 7.847, 11.846], [3.084, 4.05, 11.988], [2.758, 9.86, 12.153], [5.93, 1.991, 12.137], [2.822, 2.136, 12.076], [2.792, 5.953, 12.161], [5.827, 9.673, 12.201], [5.777, 6.042, 12.257], [4.315, 10.871, 12.36], [4.36, 1.027, 12.356], [1.456, 1.447, 13.799], [7.581, 6.531, 14.016], [7.39, 9.487, 13.983], [4.736, 4.819, 14.1], [4.236, 0.35, 15.063], [4.357, 10.476, 15.39], [4.332, 7.46, 15.624], [1.596, 3.852, 15.352], [5.667, 2.03, 17.2], [5.805, 5.461, 17.476], [2.544, 0.565, 17.588], [2.442, 10.69, 17.783], [2.415, 7.231, 17.921], [5.59, 9.059, 17.994], [3.262, 3.866, 17.703], [3.457, 9.178, 20.309], [6.106, 11.158, 20.363], [0.302, 0.717, 20.199], [3.432, 2.415, 20.413], [6.456, 3.947, 20.129], [3.659, 5.645, 20.326], [6.351, 7.33, 20.587], [7.217, 9.436, 22.729], [4.146, 11.074, 22.922], [4.269, 0.884, 23.157], [1.471, 2.397, 22.868], [4.601, 4.112, 23.068], [1.68, 5.547, 22.88], [4.28, 7.549, 22.976]]}}, {"contact_face": "(101)", "contact_strains_percent": [3.8, -1.5], "area_angstrom2": 69.1, "formula": "Ga60In44O90", "electron_barrier_eV": 0.91, "hole_barrier_eV": 3.28, "interface_energy_J_per_m2": 1.12, "rough_electron_barriers_at_the_semiconductors_upper_and_lower_faces_from_the_field_in_its_middle_eV": [1.02, 0.79], "k_mesh": [6, 2, 1], "largest_force_eV_per_angstrom": 0.098, "relaxation_settled": true, "thickest_mixed_layer_angstrom": 0.0, "contact_atoms": 44, "contact_atoms_over_3.6_angstrom_from_the_semiconductors": 28, "structure_from_the_learned_potential": {"lattice_angstrom": [[5.808, 0.0, 0.0], [2.884, 11.902, 0.0], [-2.421, 0.046, 40.013]], "species": ["In", "In", "In", "In", "In", "In", "In", "In", "In", "In", "In", "In", "In", "In", "In", "Ga", "Ga", "O", "O", "O", "O", "O", "O", "Ga", "Ga", "O", "O", "Ga", "Ga", "O", "O", "O", "O", "Ga", "Ga", "Ga", "Ga", "Ga", "Ga", "O", "O", "O", "O", "O", "O", "Ga", "Ga", "Ga", "Ga", "O", "O", "O", "O", "O", "O", "Ga", "Ga", "Ga", "Ga", "O", "O", "O", "O", "O", "O", "Ga", "Ga", "Ga", "Ga", "O", "O", "O", "O", "O", "O", "Ga", "Ga", "Ga", "Ga", "O", "O", "O", "O", "O", "O", "Ga", "Ga", "Ga", "Ga", "O", "O", "O", "O", "O", "O", "Ga", "Ga", "Ga", "Ga", "O", "O", "O", "O", "O", "O", "Ga", "Ga", "Ga", "Ga", "O", "O", "O", "O", "O", "O", "Ga", "Ga", "Ga", "Ga", "O", "O", "O", "O", "O", "O", "Ga", "Ga", "O", "Ga", "O", "O", "Ga", "O", "O", "O", "Ga", "Ga", "O", "O", "O", "O", "O", "Ga", "O", "Ga", "O", "O", "O", "Ga", "Ga", "Ga", "O", "Ga", "O", "O", "Ga", "Ga", "O", "O", "O", "O", "O", "O", "Ga", "Ga", "In", "In", "In", "In", "In", "In", "In", "In", "In", "In", "In", "In", "In", "In", "In", "In", "In", "In", "In", "In", "In", "In", "In", "In", "In", "In", "In", "In", "In"], "cartesian_positions_angstrom": [[2.537, 3.874, -14.669], [5.782, 9.083, -14.703], [2.679, 0.554, -14.57], [2.695, 10.585, -14.406], [2.799, 7.266, -14.431], [5.575, 2.29, -14.295], [5.704, 5.685, -14.337], [4.429, 11.2, -11.971], [4.368, 0.651, -11.966], [5.19, 8.008, -11.995], [3.435, 3.88, -11.921], [2.601, 6.838, -11.207], [6.051, 4.994, -11.178], [7.455, 9.732, -10.856], [1.261, 2.091, -10.839], [4.379, 10.821, -9.236], [4.316, 1.074, -9.233], [2.874, 5.99, -9.193], [5.802, 5.93, -9.197], [5.929, 9.725, -9.102], [2.761, 2.148, -9.07], [2.808, 9.873, -9.049], [5.883, 2.033, -9.047], [2.98, 4.11, -8.955], [5.711, 7.793, -8.935], [4.398, 11.837, -7.671], [4.299, 0.054, -7.669], [5.807, 4.92, -7.645], [2.885, 6.982, -7.64], [1.566, 3.92, -7.607], [7.125, 7.985, -7.598], [4.213, 4.028, -7.553], [4.473, 7.883, -7.544], [7.354, 10.028, -7.593], [1.344, 1.869, -7.593], [4.348, 10.837, -6.1], [4.344, 1.063, -6.101], [2.976, 4.068, -6.02], [5.716, 7.834, -6.016], [2.733, 9.958, -6.082], [5.96, 1.94, -6.086], [5.931, 9.833, -6.106], [2.762, 2.068, -6.103], [2.84, 5.994, -6.087], [5.854, 5.908, -6.09], [5.802, 4.873, -4.557], [2.89, 7.029, -4.557], [7.328, 10.013, -4.557], [1.364, 1.888, -4.557], [4.192, 3.996, -4.557], [4.5, 7.906, -4.557], [1.58, 3.888, -4.557], [7.111, 8.013, -4.557], [4.309, 0.045, -4.557], [4.382, 11.857, -4.557], [4.339, 10.824, -3.038], [4.352, 1.078, -3.038], [2.982, 4.062, -3.038], [5.709, 7.839, -3.038], [2.729, 9.947, -3.038], [5.962, 1.955, -3.038], [5.926, 9.839, -3.038], [2.766, 2.062, -3.038], [2.847, 5.996, -3.038], [5.844, 5.906, -3.038], [5.802, 4.873, -1.519], [2.89, 7.029, -1.519], [7.328, 10.013, -1.519], [1.364, 1.888, -1.519], [4.192, 3.996, -1.519], [4.5, 7.906, -1.519], [1.58, 3.888, -1.519], [7.111, 8.013, -1.519], [4.309, 0.045, -1.519], [4.382, 11.857, -1.519], [4.339, 10.824, 0.0], [4.352, 1.078, 0.0], [2.982, 4.062, 0.0], [5.709, 7.839, 0.0], [2.729, 9.947, 0.0], [5.962, 1.955, 0.0], [5.926, 9.839, 0.0], [2.766, 2.062, 0.0], [2.847, 5.996, 0.0], [5.844, 5.906, 0.0], [5.802, 4.873, 1.519], [2.89, 7.029, 1.519], [7.328, 10.013, 1.519], [1.364, 1.888, 1.519], [4.192, 3.996, 1.519], [4.5, 7.906, 1.519], [1.58, 3.888, 1.519], [7.111, 8.013, 1.519], [4.309, 0.045, 1.519], [4.382, 11.857, 1.519], [4.339, 10.824, 3.038], [4.352, 1.078, 3.038], [2.982, 4.062, 3.038], [5.709, 7.839, 3.038], [2.729, 9.947, 3.038], [5.962, 1.955, 3.038], [5.926, 9.839, 3.038], [2.766, 2.062, 3.038], [2.847, 5.996, 3.038], [5.844, 5.906, 3.038], [5.802, 4.873, 4.557], [2.89, 7.029, 4.557], [7.328, 10.013, 4.557], [1.364, 1.888, 4.557], [4.192, 3.996, 4.557], [4.5, 7.906, 4.557], [1.58, 3.888, 4.557], [7.111, 8.013, 4.557], [4.309, 0.045, 4.557], [4.382, 11.857, 4.557], [4.347, 10.834, 6.084], [4.348, 1.074, 6.084], [2.984, 4.055, 6.051], [5.712, 7.837, 6.033], [2.735, 9.954, 6.086], [5.96, 1.952, 6.095], [5.931, 9.845, 6.099], [2.762, 2.06, 6.104], [2.84, 5.988, 6.082], [5.851, 5.9, 6.094], [7.34, 10.045, 7.583], [1.351, 1.867, 7.603], [4.478, 7.925, 7.546], [2.881, 7.025, 7.588], [7.115, 8.026, 7.595], [4.2, 3.974, 7.588], [5.803, 4.864, 7.609], [1.572, 3.869, 7.626], [4.401, 11.845, 7.637], [4.303, 0.067, 7.64], [5.703, 7.846, 8.988], [2.98, 4.052, 9.058], [2.829, 5.977, 9.107], [2.738, 9.975, 9.117], [5.841, 5.919, 9.132], [5.967, 1.92, 9.157], [5.936, 9.837, 9.162], [4.357, 10.836, 9.177], [2.762, 2.068, 9.188], [4.342, 1.069, 9.188], [4.435, 7.908, 10.496], [4.209, 4.047, 10.606], [7.133, 8.0, 10.585], [7.376, 10.024, 10.621], [1.335, 1.861, 10.674], [2.873, 6.966, 10.656], [1.548, 3.936, 10.682], [5.8, 4.943, 10.705], [4.274, 0.034, 10.747], [4.385, 11.812, 10.763], [5.699, 7.81, 11.832], [2.976, 4.108, 12.012], [5.842, 2.028, 12.1], [2.763, 9.826, 12.108], [2.731, 2.152, 12.139], [5.861, 9.628, 12.242], [2.888, 6.0, 12.22], [5.793, 6.022, 12.239], [4.276, 1.067, 12.31], [4.329, 10.79, 12.327], [1.148, 2.297, 13.914], [7.441, 9.658, 13.957], [2.755, 6.827, 14.256], [6.049, 5.347, 14.361], [4.302, 11.378, 14.982], [3.602, 3.814, 14.94], [4.281, 0.606, 15.025], [5.048, 8.292, 15.388], [6.186, 3.824, 17.488], [6.1, 10.67, 17.494], [3.232, 5.655, 17.47], [3.027, 9.079, 17.654], [3.245, 2.268, 17.551], [0.342, 0.633, 17.609], [6.251, 7.039, 17.791], [5.137, 9.096, 20.167], [8.09, 10.925, 20.25], [5.168, 2.338, 20.283], [5.03, 5.644, 20.246], [2.373, 0.631, 20.149], [2.142, 4.101, 20.213], [2.243, 7.48, 20.373], [4.188, 10.883, 22.768], [4.116, 0.579, 22.982], [4.172, 3.984, 22.81], [4.324, 7.365, 22.857], [1.378, 2.327, 22.883], [1.407, 5.722, 22.973], [7.086, 9.13, 22.881]]}, "structure_relaxed_in_r2scan": {"lattice_angstrom": [[5.808, 0.0, 0.0], [2.884, 11.902, 0.0], [-2.616, -0.126, 40.104]], "species": ["In", "In", "In", "In", "In", "In", "In", "In", "In", "In", "In", "In", "In", "In", "In", "Ga", "Ga", "O", "O", "O", "O", "O", "O", "Ga", "Ga", "O", "O", "Ga", "Ga", "O", "O", "O", "O", "Ga", "Ga", "Ga", "Ga", "Ga", "Ga", "O", "O", "O", "O", "O", "O", "Ga", "Ga", "Ga", "Ga", "O", "O", "O", "O", "O", "O", "Ga", "Ga", "Ga", "Ga", "O", "O", "O", "O", "O", "O", "Ga", "Ga", "Ga", "Ga", "O", "O", "O", "O", "O", "O", "Ga", "Ga", "Ga", "Ga", "O", "O", "O", "O", "O", "O", "Ga", "Ga", "Ga", "Ga", "O", "O", "O", "O", "O", "O", "Ga", "Ga", "Ga", "Ga", "O", "O", "O", "O", "O", "O", "Ga", "Ga", "Ga", "Ga", "O", "O", "O", "O", "O", "O", "Ga", "Ga", "Ga", "Ga", "O", "O", "O", "O", "O", "O", "Ga", "Ga", "O", "Ga", "O", "O", "Ga", "O", "O", "O", "Ga", "Ga", "O", "O", "O", "O", "O", "Ga", "O", "Ga", "O", "O", "O", "Ga", "Ga", "Ga", "O", "Ga", "O", "O", "Ga", "Ga", "O", "O", "O", "O", "O", "O", "Ga", "Ga", "In", "In", "In", "In", "In", "In", "In", "In", "In", "In", "In", "In", "In", "In", "In", "In", "In", "In", "In", "In", "In", "In", "In", "In", "In", "In", "In", "In", "In"], "cartesian_positions_angstrom": [[2.4, 3.864, -14.686], [5.891, 9.026, -14.998], [2.862, 0.331, -14.589], [2.809, 10.486, -14.378], [2.737, 7.226, -14.505], [5.65, 2.154, -14.226], [5.593, 5.678, -14.388], [4.383, 11.326, -11.946], [4.303, 0.606, -11.934], [5.045, 8.297, -12.28], [3.599, 3.712, -12.056], [2.717, 6.756, -11.261], [6.036, 5.238, -11.308], [7.465, 9.664, -10.92], [1.157, 2.235, -10.906], [4.354, 10.835, -9.291], [4.298, 1.059, -9.272], [2.883, 5.934, -9.179], [5.803, 6.002, -9.2], [5.904, 9.671, -9.108], [2.752, 2.191, -9.059], [2.787, 9.844, -9.058], [5.866, 2.046, -9.044], [2.979, 4.082, -8.911], [5.714, 7.817, -8.855], [4.387, 11.836, -7.686], [4.284, 0.047, -7.676], [5.809, 4.952, -7.662], [2.88, 6.95, -7.64], [1.557, 3.938, -7.568], [7.133, 7.974, -7.54], [4.23, 4.04, -7.528], [4.449, 7.877, -7.499], [7.368, 10.032, -7.611], [1.324, 1.864, -7.622], [4.349, 10.85, -6.122], [4.343, 1.052, -6.121], [2.974, 4.058, -6.028], [5.719, 7.84, -6.013], [2.729, 9.979, -6.072], [5.965, 1.919, -6.078], [5.93, 9.839, -6.088], [2.763, 2.064, -6.086], [2.836, 5.984, -6.067], [5.849, 5.913, -6.077], [5.802, 4.873, -4.557], [2.89, 7.029, -4.557], [7.328, 10.013, -4.557], [1.364, 1.888, -4.557], [4.192, 3.996, -4.557], [4.5, 7.906, -4.557], [1.58, 3.888, -4.557], [7.111, 8.013, -4.557], [4.309, 0.045, -4.557], [4.382, 11.857, -4.557], [4.339, 10.824, -3.038], [4.352, 1.078, -3.038], [2.982, 4.062, -3.038], [5.709, 7.839, -3.038], [2.729, 9.947, -3.038], [5.962, 1.955, -3.038], [5.926, 9.839, -3.038], [2.766, 2.062, -3.038], [2.847, 5.996, -3.038], [5.844, 5.906, -3.038], [5.802, 4.873, -1.519], [2.89, 7.029, -1.519], [7.328, 10.013, -1.519], [1.364, 1.888, -1.519], [4.192, 3.996, -1.519], [4.5, 7.906, -1.519], [1.58, 3.888, -1.519], [7.111, 8.013, -1.519], [4.309, 0.045, -1.519], [4.382, 11.857, -1.519], [4.339, 10.824, 0.0], [4.352, 1.078, 0.0], [2.982, 4.062, 0.0], [5.709, 7.839, 0.0], [2.729, 9.947, 0.0], [5.962, 1.955, 0.0], [5.926, 9.839, 0.0], [2.766, 2.062, 0.0], [2.847, 5.996, 0.0], [5.844, 5.906, 0.0], [5.802, 4.873, 1.519], [2.89, 7.029, 1.519], [7.328, 10.013, 1.519], [1.364, 1.888, 1.519], [4.192, 3.996, 1.519], [4.5, 7.906, 1.519], [1.58, 3.888, 1.519], [7.111, 8.013, 1.519], [4.309, 0.045, 1.519], [4.382, 11.857, 1.519], [4.339, 10.824, 3.038], [4.352, 1.078, 3.038], [2.982, 4.062, 3.038], [5.709, 7.839, 3.038], [2.729, 9.947, 3.038], [5.962, 1.955, 3.038], [5.926, 9.839, 3.038], [2.766, 2.062, 3.038], [2.847, 5.996, 3.038], [5.844, 5.906, 3.038], [5.802, 4.873, 4.557], [2.89, 7.029, 4.557], [7.328, 10.013, 4.557], [1.364, 1.888, 4.557], [4.192, 3.996, 4.557], [4.5, 7.906, 4.557], [1.58, 3.888, 4.557], [7.111, 8.013, 4.557], [4.309, 0.045, 4.557], [4.382, 11.857, 4.557], [4.345, 10.836, 6.096], [4.353, 1.071, 6.097], [2.983, 4.05, 6.071], [5.717, 7.84, 6.05], [2.729, 9.966, 6.076], [5.97, 1.938, 6.086], [5.931, 9.848, 6.071], [2.766, 2.055, 6.075], [2.842, 5.986, 6.069], [5.848, 5.9, 6.082], [7.337, 10.042, 7.599], [1.363, 1.865, 7.619], [4.486, 7.913, 7.537], [2.886, 7.019, 7.59], [7.117, 8.02, 7.563], [4.202, 3.983, 7.577], [5.808, 4.866, 7.613], [1.58, 3.87, 7.598], [4.396, 11.843, 7.633], [4.309, 0.064, 7.635], [5.714, 7.844, 8.997], [2.988, 4.048, 9.077], [2.841, 5.975, 9.094], [2.737, 9.974, 9.106], [5.85, 5.916, 9.121], [5.976, 1.91, 9.146], [5.94, 9.835, 9.118], [4.358, 10.832, 9.188], [2.77, 2.064, 9.139], [4.349, 1.058, 9.202], [4.443, 7.9, 10.48], [4.237, 4.05, 10.583], [7.137, 7.984, 10.542], [7.389, 10.015, 10.646], [1.34, 1.856, 10.687], [2.882, 6.956, 10.659], [1.577, 3.942, 10.647], [5.826, 4.95, 10.715], [4.296, 0.022, 10.739], [4.39, 11.812, 10.748], [5.708, 7.82, 11.825], [3.019, 4.078, 12.013], [5.857, 2.035, 12.096], [2.806, 9.808, 12.089], [2.749, 2.13, 12.071], [5.911, 9.639, 12.18], [2.89, 5.978, 12.205], [5.803, 6.038, 12.236], [4.295, 1.039, 12.336], [4.365, 10.805, 12.343], [1.158, 2.271, 13.94], [7.524, 9.631, 13.98], [2.793, 6.794, 14.258], [6.072, 5.382, 14.405], [4.236, 11.328, 14.996], [3.701, 3.697, 14.849], [4.262, 0.612, 15.04], [5.061, 8.354, 15.419], [6.286, 3.86, 17.433], [6.008, 10.878, 17.483], [3.371, 5.735, 17.193], [2.944, 9.213, 17.519], [3.348, 2.407, 17.604], [0.308, 0.654, 17.645], [6.426, 7.088, 17.672], [5.006, 9.069, 20.001], [7.879, 10.924, 20.229], [5.23, 2.32, 20.395], [4.885, 5.624, 19.997], [2.298, 0.765, 20.186], [2.08, 4.127, 20.234], [2.166, 7.495, 20.397], [4.143, 10.791, 22.632], [4.092, 0.519, 23.106], [4.123, 4.022, 22.734], [4.332, 7.303, 22.703], [1.364, 2.341, 23.05], [1.347, 5.699, 22.964], [6.929, 9.114, 22.845]]}}, {"contact_face": "(101)", "contact_strains_percent": [3.9, -1.7], "area_angstrom2": 69.1, "formula": "Ga60In44O90", "electron_barrier_eV": 0.93, "hole_barrier_eV": 3.26, "interface_energy_J_per_m2": 1.13, "k_mesh": [6, 2, 1], "largest_force_eV_per_angstrom": 0.11, "relaxation_settled": true, "thickest_mixed_layer_angstrom": 0.0, "contact_atoms": 44, "contact_atoms_over_3.6_angstrom_from_the_semiconductors": 31, "structure_from_the_learned_potential": {"lattice_angstrom": [[5.808, 0.0, 0.0], [2.884, 11.902, 0.0], [-2.364, -3.024, 40.096]], "species": ["In", "In", "In", "In", "In", "In", "In", "In", "In", "In", "In", "In", "In", "In", "In", "Ga", "Ga", "O", "O", "O", "O", "O", "O", "Ga", "Ga", "O", "O", "Ga", "Ga", "O", "Ga", "O", "Ga", "O", "O", "O", "Ga", "O", "Ga", "O", "O", "O", "O", "Ga", "Ga", "Ga", "Ga", "Ga", "Ga", "O", "O", "O", "O", "O", "O", "Ga", "Ga", "Ga", "Ga", "O", "O", "O", "O", "O", "O", "Ga", "Ga", "Ga", "Ga", "O", "O", "O", "O", "O", "O", "Ga", "Ga", "Ga", "Ga", "O", "O", "O", "O", "O", "O", "Ga", "Ga", "Ga", "Ga", "O", "O", "O", "O", "O", "O", "Ga", "Ga", "Ga", "Ga", "O", "O", "O", "O", "O", "O", "Ga", "Ga", "Ga", "Ga", "O", "O", "O", "O", "O", "O", "Ga", "Ga", "Ga", "Ga", "O", "O", "O", "O", "O", "O", "Ga", "Ga", "Ga", "Ga", "O", "O", "O", "O", "O", "O", "Ga", "Ga", "O", "O", "O", "O", "Ga", "Ga", "O", "O", "O", "O", "O", "Ga", "Ga", "Ga", "O", "O", "O", "Ga", "Ga", "Ga", "O", "O", "O", "O", "O", "O", "Ga", "Ga", "In", "In", "In", "In", "In", "In", "In", "In", "In", "In", "In", "In", "In", "In", "In", "In", "In", "In", "In", "In", "In", "In", "In", "In", "In", "In", "In", "In", "In"], "cartesian_positions_angstrom": [[6.751, 10.156, -16.136], [1.168, 3.422, -16.176], [6.794, 6.802, -16.049], [4.08, 11.787, -15.892], [3.959, 4.894, -16.012], [4.08, 1.627, -15.942], [3.972, 8.423, -15.829], [0.898, 2.014, -13.56], [2.901, 6.594, -13.51], [5.869, 5.264, -13.518], [7.832, 9.818, -13.449], [4.116, 0.88, -12.732], [4.617, 10.974, -12.688], [3.103, 3.777, -12.386], [5.597, 8.068, -12.369], [5.827, 4.864, -10.78], [2.853, 7.022, -10.772], [4.332, 0.04, -10.703], [1.452, -0.0, -10.703], [1.565, 3.753, -10.64], [7.108, 8.103, -10.6], [4.258, 3.913, -10.572], [4.418, 7.985, -10.572], [7.33, 10.061, -10.471], [1.362, 1.846, -10.418], [5.857, 5.883, -9.216], [2.832, 6.0, -9.209], [4.347, 10.876, -9.154], [4.341, 1.025, -9.146], [5.91, 9.873, -9.132], [5.692, 7.819, -9.121], [2.779, 2.036, -9.104], [3.005, 4.076, -9.108], [2.755, 9.98, -9.068], [5.922, 1.94, -9.04], [4.387, 11.867, -7.599], [2.884, 7.023, -7.649], [4.301, 0.034, -7.593], [5.807, 4.878, -7.647], [7.109, 8.019, -7.636], [1.583, 3.884, -7.632], [4.506, 7.883, -7.613], [4.188, 4.015, -7.601], [7.327, 10.009, -7.533], [1.36, 1.893, -7.516], [4.345, 10.821, -6.073], [4.343, 1.079, -6.07], [2.988, 4.09, -6.06], [5.702, 7.814, -6.064], [2.745, 9.927, -6.07], [5.941, 1.977, -6.062], [5.923, 9.825, -6.094], [2.764, 2.075, -6.086], [2.842, 6.014, -6.107], [5.855, 5.889, -6.107], [5.802, 4.873, -4.557], [2.89, 7.029, -4.557], [7.328, 10.013, -4.557], [1.364, 1.888, -4.557], [4.192, 3.996, -4.557], [4.5, 7.906, -4.557], [1.58, 3.888, -4.557], [7.111, 8.013, -4.557], [4.309, 0.045, -4.557], [4.382, 11.857, -4.557], [4.339, 10.824, -3.038], [4.352, 1.078, -3.038], [2.982, 4.062, -3.038], [5.709, 7.839, -3.038], [2.729, 9.947, -3.038], [5.962, 1.955, -3.038], [5.926, 9.839, -3.038], [2.766, 2.062, -3.038], [2.847, 5.996, -3.038], [5.844, 5.906, -3.038], [5.802, 4.873, -1.519], [2.89, 7.029, -1.519], [7.328, 10.013, -1.519], [1.364, 1.888, -1.519], [4.192, 3.996, -1.519], [4.5, 7.906, -1.519], [1.58, 3.888, -1.519], [7.111, 8.013, -1.519], [4.309, 0.045, -1.519], [4.382, 11.857, -1.519], [4.339, 10.824, 0.0], [4.352, 1.078, 0.0], [2.982, 4.062, 0.0], [5.709, 7.839, 0.0], [2.729, 9.947, 0.0], [5.962, 1.955, 0.0], [5.926, 9.839, 0.0], [2.766, 2.062, 0.0], [2.847, 5.996, 0.0], [5.844, 5.906, 0.0], [5.802, 4.873, 1.519], [2.89, 7.029, 1.519], [7.328, 10.013, 1.519], [1.364, 1.888, 1.519], [4.192, 3.996, 1.519], [4.5, 7.906, 1.519], [1.58, 3.888, 1.519], [7.111, 8.013, 1.519], [4.309, 0.045, 1.519], [4.382, 11.857, 1.519], [4.339, 10.824, 3.038], [4.352, 1.078, 3.038], [2.982, 4.062, 3.038], [5.709, 7.839, 3.038], [2.729, 9.947, 3.038], [5.962, 1.955, 3.038], [5.926, 9.839, 3.038], [2.766, 2.062, 3.038], [2.847, 5.996, 3.038], [5.844, 5.906, 3.038], [5.802, 4.873, 4.557], [2.89, 7.029, 4.557], [7.328, 10.013, 4.557], [1.364, 1.888, 4.557], [4.192, 3.996, 4.557], [4.5, 7.906, 4.557], [1.58, 3.888, 4.557], [7.111, 8.013, 4.557], [4.309, 0.045, 4.557], [4.382, 11.857, 4.557], [4.354, 10.822, 6.06], [4.343, 1.071, 6.089], [2.995, 4.086, 6.068], [5.704, 7.802, 6.054], [2.759, 9.923, 6.044], [5.942, 1.97, 6.072], [5.93, 9.822, 6.08], [2.77, 2.08, 6.106], [2.838, 6.01, 6.108], [5.857, 5.882, 6.113], [7.342, 9.999, 7.484], [1.352, 1.899, 7.54], [4.499, 7.882, 7.59], [4.419, 11.878, 7.571], [4.184, 4.03, 7.627], [7.11, 8.011, 7.638], [2.881, 7.015, 7.653], [5.809, 4.884, 7.665], [1.579, 3.88, 7.657], [4.305, 0.025, 7.627], [2.843, 9.943, 8.964], [5.908, 1.897, 9.068], [5.948, 9.836, 9.074], [5.665, 7.821, 9.096], [3.004, 4.084, 9.138], [4.403, 10.886, 9.113], [2.778, 2.037, 9.171], [5.878, 5.919, 9.22], [2.853, 6.038, 9.231], [4.318, 0.997, 9.211], [7.415, 10.022, 10.314], [1.311, 1.885, 10.489], [4.506, 7.998, 10.612], [4.244, 3.961, 10.622], [1.54, 3.815, 10.615], [4.421, 11.878, 10.652], [7.257, 8.225, 10.764], [7.247, 11.811, 10.766], [2.943, 7.025, 10.832], [5.813, 4.92, 10.809], [2.955, 4.407, 12.313], [5.521, 11.333, 12.444], [5.653, 8.406, 12.426], [5.445, 1.214, 12.704], [5.868, 5.705, 13.477], [2.845, 7.23, 13.721], [2.793, 10.299, 13.92], [2.69, 1.99, 13.787], [4.524, 3.846, 15.603], [4.346, 0.404, 16.058], [1.728, 5.335, 16.08], [4.648, 7.16, 16.241], [4.692, 10.46, 16.287], [7.407, 8.804, 16.375], [1.212, 1.937, 16.261], [3.68, 8.714, 18.893], [6.589, 6.945, 18.831], [3.728, 5.228, 18.7], [0.637, 0.171, 18.821], [6.541, 10.462, 18.953], [6.498, 3.672, 18.721], [3.556, 1.982, 18.697], [2.732, 6.927, 21.321], [5.617, 5.393, 21.529], [2.524, 3.606, 21.431], [2.771, 10.377, 21.506], [5.727, 8.767, 21.554], [5.464, 2.049, 21.345], [2.641, 0.288, 21.386]]}, "structure_relaxed_in_r2scan": {"lattice_angstrom": [[5.808, 0.0, 0.0], [2.884, 11.902, 0.0], [-2.809, -3.282, 40.175]], "species": ["In", "In", "In", "In", "In", "In", "In", "In", "In", "In", "In", "In", "In", "In", "In", "Ga", "Ga", "O", "O", "O", "O", "O", "O", "Ga", "Ga", "O", "O", "Ga", "Ga", "O", "Ga", "O", "Ga", "O", "O", "O", "Ga", "O", "Ga", "O", "O", "O", "O", "Ga", "Ga", "Ga", "Ga", "Ga", "Ga", "O", "O", "O", "O", "O", "O", "Ga", "Ga", "Ga", "Ga", "O", "O", "O", "O", "O", "O", "Ga", "Ga", "Ga", "Ga", "O", "O", "O", "O", "O", "O", "Ga", "Ga", "Ga", "Ga", "O", "O", "O", "O", "O", "O", "Ga", "Ga", "Ga", "Ga", "O", "O", "O", "O", "O", "O", "Ga", "Ga", "Ga", "Ga", "O", "O", "O", "O", "O", "O", "Ga", "Ga", "Ga", "Ga", "O", "O", "O", "O", "O", "O", "Ga", "Ga", "Ga", "Ga", "O", "O", "O", "O", "O", "O", "Ga", "Ga", "Ga", "Ga", "O", "O", "O", "O", "O", "O", "Ga", "Ga", "O", "O", "O", "O", "Ga", "Ga", "O", "O", "O", "O", "O", "Ga", "Ga", "Ga", "O", "O", "O", "Ga", "Ga", "Ga", "O", "O", "O", "O", "O", "O", "Ga", "Ga", "In", "In", "In", "In", "In", "In", "In", "In", "In", "In", "In", "In", "In", "In", "In", "In", "In", "In", "In", "In", "In", "In", "In", "In", "In", "In", "In", "In", "In"], "cartesian_positions_angstrom": [[6.724, 10.031, -16.033], [1.408, 3.461, -16.601], [6.99, 6.661, -16.024], [4.132, 11.842, -15.947], [4.142, 4.957, -16.13], [4.124, 1.562, -16.051], [4.119, 8.388, -15.633], [0.642, 2.36, -13.958], [2.799, 6.582, -13.459], [5.733, 5.345, -13.512], [7.904, 9.719, -13.394], [4.198, 0.826, -12.754], [4.552, 11.28, -12.848], [3.087, 3.689, -12.46], [5.469, 8.196, -12.407], [5.779, 4.851, -10.835], [2.803, 6.994, -10.79], [4.324, 0.03, -10.675], [1.431, 0.085, -10.711], [1.519, 3.681, -10.676], [7.071, 8.087, -10.531], [4.219, 3.861, -10.583], [4.366, 7.986, -10.555], [7.329, 10.033, -10.488], [1.342, 1.867, -10.305], [5.828, 5.857, -9.233], [2.807, 5.974, -9.2], [4.34, 10.899, -9.189], [4.325, 1.007, -9.136], [5.898, 9.896, -9.114], [5.666, 7.805, -9.158], [2.77, 2.038, -9.025], [3.024, 4.069, -9.118], [2.75, 10.003, -9.065], [5.884, 1.956, -8.963], [4.372, 11.871, -7.599], [2.874, 7.01, -7.663], [4.286, 0.026, -7.573], [5.808, 4.888, -7.663], [7.102, 8.013, -7.607], [1.583, 3.89, -7.6], [4.504, 7.856, -7.613], [4.188, 4.026, -7.585], [7.318, 10.001, -7.555], [1.355, 1.898, -7.488], [4.339, 10.822, -6.089], [4.337, 1.076, -6.075], [2.985, 4.095, -6.075], [5.704, 7.814, -6.088], [2.733, 9.939, -6.062], [5.936, 1.968, -6.03], [5.918, 9.827, -6.075], [2.759, 2.072, -6.054], [2.84, 6.016, -6.097], [5.849, 5.887, -6.099], [5.802, 4.873, -4.557], [2.89, 7.029, -4.557], [7.328, 10.013, -4.557], [1.364, 1.888, -4.557], [4.192, 3.996, -4.557], [4.5, 7.906, -4.557], [1.58, 3.888, -4.557], [7.111, 8.013, -4.557], [4.309, 0.045, -4.557], [4.382, 11.857, -4.557], [4.339, 10.824, -3.038], [4.352, 1.078, -3.038], [2.982, 4.062, -3.038], [5.709, 7.839, -3.038], [2.729, 9.947, -3.038], [5.962, 1.955, -3.038], [5.926, 9.839, -3.038], [2.766, 2.062, -3.038], [2.847, 5.996, -3.038], [5.844, 5.906, -3.038], [5.802, 4.873, -1.519], [2.89, 7.029, -1.519], [7.328, 10.013, -1.519], [1.364, 1.888, -1.519], [4.192, 3.996, -1.519], [4.5, 7.906, -1.519], [1.58, 3.888, -1.519], [7.111, 8.013, -1.519], [4.309, 0.045, -1.519], [4.382, 11.857, -1.519], [4.339, 10.824, 0.0], [4.352, 1.078, 0.0], [2.982, 4.062, 0.0], [5.709, 7.839, 0.0], [2.729, 9.947, 0.0], [5.962, 1.955, 0.0], [5.926, 9.839, 0.0], [2.766, 2.062, 0.0], [2.847, 5.996, 0.0], [5.844, 5.906, 0.0], [5.802, 4.873, 1.519], [2.89, 7.029, 1.519], [7.328, 10.013, 1.519], [1.364, 1.888, 1.519], [4.192, 3.996, 1.519], [4.5, 7.906, 1.519], [1.58, 3.888, 1.519], [7.111, 8.013, 1.519], [4.309, 0.045, 1.519], [4.382, 11.857, 1.519], [4.339, 10.824, 3.038], [4.352, 1.078, 3.038], [2.982, 4.062, 3.038], [5.709, 7.839, 3.038], [2.729, 9.947, 3.038], [5.962, 1.955, 3.038], [5.926, 9.839, 3.038], [2.766, 2.062, 3.038], [2.847, 5.996, 3.038], [5.844, 5.906, 3.038], [5.802, 4.873, 4.557], [2.89, 7.029, 4.557], [7.328, 10.013, 4.557], [1.364, 1.888, 4.557], [4.192, 3.996, 4.557], [4.5, 7.906, 4.557], [1.58, 3.888, 4.557], [7.111, 8.013, 4.557], [4.309, 0.045, 4.557], [4.382, 11.857, 4.557], [4.356, 10.824, 6.072], [4.346, 1.073, 6.096], [2.99, 4.085, 6.084], [5.71, 7.808, 6.079], [2.754, 9.938, 6.035], [5.951, 1.956, 6.054], [5.934, 9.83, 6.058], [2.768, 2.072, 6.075], [2.847, 6.011, 6.094], [5.852, 5.886, 6.1], [7.343, 10.0, 7.499], [1.357, 1.899, 7.546], [4.515, 7.88, 7.596], [4.406, 11.876, 7.57], [4.193, 4.032, 7.603], [7.119, 8.014, 7.599], [2.894, 7.017, 7.652], [5.814, 4.896, 7.67], [1.583, 3.886, 7.608], [4.298, 0.025, 7.612], [2.827, 9.964, 8.975], [5.89, 1.901, 9.023], [5.944, 9.853, 9.048], [5.683, 7.823, 9.136], [3.016, 4.078, 9.131], [4.394, 10.894, 9.13], [2.762, 2.033, 9.129], [5.874, 5.922, 9.21], [2.861, 6.024, 9.197], [4.304, 0.994, 9.206], [7.386, 10.009, 10.331], [1.263, 1.913, 10.475], [4.483, 8.007, 10.613], [4.25, 3.965, 10.598], [1.552, 3.827, 10.552], [4.463, 11.909, 10.644], [7.216, 8.178, 10.653], [7.279, 11.814, 10.755], [2.93, 6.997, 10.829], [5.816, 4.942, 10.833], [2.925, 4.485, 12.265], [5.506, 11.374, 12.503], [5.623, 8.394, 12.457], [5.518, 1.154, 12.625], [5.951, 5.618, 13.537], [2.756, 7.442, 13.778], [2.895, 10.44, 14.13], [2.975, 2.162, 13.942], [4.649, 3.967, 15.796], [4.382, 0.455, 16.146], [1.886, 5.485, 16.084], [4.748, 7.213, 16.117], [4.85, 10.514, 16.376], [7.49, 8.758, 16.474], [1.179, 2.002, 16.176], [3.759, 8.605, 18.823], [6.592, 6.935, 18.877], [3.761, 5.282, 18.738], [0.493, 0.113, 18.7], [6.519, 10.374, 19.045], [6.471, 3.762, 18.677], [3.266, 1.927, 18.648], [2.727, 6.81, 21.322], [5.58, 5.241, 21.759], [2.47, 3.482, 21.51], [2.688, 10.139, 21.42], [5.584, 8.541, 21.571], [5.347, 1.97, 21.095], [2.341, 0.182, 21.334]]}}, {"contact_face": "(103)", "contact_strains_percent": [3.3, -5.7], "area_angstrom2": 69.1, "formula": "Ga68In36O102", "electron_barrier_eV": 0.45, "hole_barrier_eV": 3.74, "interface_energy_J_per_m2": 1.15, "k_mesh": [6, 2, 1], "largest_force_eV_per_angstrom": 0.103, "relaxation_settled": true, "thickest_mixed_layer_angstrom": 0.0, "contact_atoms": 36, "contact_atoms_over_3.6_angstrom_from_the_semiconductors": 24, "structure_from_the_learned_potential": {"lattice_angstrom": [[5.808, 0.0, 0.0], [2.884, 11.902, 0.0], [-2.838, -1.876, 40.401]], "species": ["In", "In", "In", "In", "In", "In", "In", "In", "In", "In", "In", "In", "Ga", "Ga", "O", "O", "O", "O", "O", "O", "Ga", "Ga", "O", "O", "Ga", "O", "Ga", "Ga", "O", "Ga", "O", "O", "O", "Ga", "Ga", "O", "O", "O", "O", "O", "Ga", "Ga", "O", "O", "O", "O", "Ga", "O", "Ga", "Ga", "O", "Ga", "Ga", "Ga", "Ga", "Ga", "O", "O", "O", "O", "O", "O", "Ga", "Ga", "Ga", "Ga", "O", "O", "O", "O", "O", "O", "Ga", "Ga", "Ga", "Ga", "O", "O", "O", "O", "O", "O", "Ga", "Ga", "Ga", "Ga", "O", "O", "O", "O", "O", "O", "Ga", "Ga", "Ga", "Ga", "O", "O", "O", "O", "O", "O", "Ga", "Ga", "Ga", "Ga", "O", "O", "O", "O", "O", "O", "Ga", "Ga", "Ga", "Ga", "O", "O", "O", "O", "O", "O", "Ga", "Ga", "Ga", "Ga", "O", "O", "O", "O", "O", "O", "Ga", "Ga", "Ga", "Ga", "O", "O", "O", "O", "O", "O", "Ga", "O", "Ga", "Ga", "O", "Ga", "O", "O", "O", "O", "Ga", "Ga", "O", "O", "O", "O", "O", "Ga", "Ga", "O", "O", "O", "Ga", "O", "Ga", "Ga", "O", "Ga", "O", "O", "Ga", "Ga", "O", "O", "O", "O", "O", "O", "Ga", "Ga", "In", "In", "In", "In", "In", "In", "In", "In", "In", "In", "In", "In", "In", "In", "In", "In", "In", "In", "In", "In", "In", "In", "In", "In"], "cartesian_positions_angstrom": [[2.853, 8.459, -20.111], [3.632, 10.409, -17.802], [6.076, 5.715, -17.336], [-0.115, 2.487, -16.656], [5.02, 8.122, -15.372], [4.25, 11.232, -15.073], [4.156, 0.379, -15.051], [3.23, 4.006, -15.286], [2.566, 6.772, -14.266], [5.84, 5.078, -14.245], [7.453, 9.591, -13.938], [1.336, 2.121, -13.913], [4.336, 10.8, -12.356], [4.34, 1.056, -12.383], [5.875, 9.633, -12.236], [5.787, 5.993, -12.215], [2.879, 5.955, -12.22], [2.811, 2.223, -12.178], [2.778, 9.824, -12.103], [5.919, 2.012, -12.158], [2.966, 4.112, -11.925], [5.705, 7.802, -11.855], [4.405, 11.824, -10.777], [4.298, 0.054, -10.781], [5.803, 4.945, -10.671], [1.537, 3.918, -10.643], [2.876, 6.958, -10.657], [1.336, 1.855, -10.67], [4.226, 4.028, -10.561], [7.369, 10.034, -10.639], [7.135, 7.983, -10.594], [4.442, 7.891, -10.511], [2.758, 2.062, -9.192], [4.339, 1.06, -9.207], [4.357, 10.838, -9.193], [5.937, 9.836, -9.174], [5.964, 1.913, -9.163], [5.85, 5.922, -9.11], [2.734, 9.984, -9.132], [2.833, 5.971, -9.103], [2.982, 4.045, -9.023], [5.708, 7.85, -8.995], [4.302, 0.07, -7.649], [4.398, 11.842, -7.644], [1.571, 3.862, -7.617], [4.206, 3.969, -7.57], [5.806, 4.864, -7.592], [7.118, 8.038, -7.6], [2.883, 7.032, -7.589], [1.345, 1.858, -7.602], [4.481, 7.932, -7.553], [7.346, 10.051, -7.589], [4.348, 10.835, -6.087], [4.344, 1.069, -6.087], [2.982, 4.053, -6.041], [5.712, 7.843, -6.035], [2.736, 9.958, -6.089], [5.958, 1.944, -6.096], [5.932, 9.845, -6.106], [2.758, 2.056, -6.104], [2.846, 5.99, -6.085], [5.85, 5.906, -6.087], [5.802, 4.873, -4.557], [2.89, 7.029, -4.557], [7.328, 10.013, -4.557], [1.364, 1.888, -4.557], [4.192, 3.996, -4.557], [4.5, 7.906, -4.557], [1.58, 3.888, -4.557], [7.111, 8.013, -4.557], [4.309, 0.045, -4.557], [4.382, 11.857, -4.557], [4.339, 10.824, -3.038], [4.352, 1.078, -3.038], [2.982, 4.062, -3.038], [5.709, 7.839, -3.038], [2.729, 9.947, -3.038], [5.962, 1.955, -3.038], [5.926, 9.839, -3.038], [2.766, 2.062, -3.038], [2.847, 5.996, -3.038], [5.844, 5.906, -3.038], [5.802, 4.873, -1.519], [2.89, 7.029, -1.519], [7.328, 10.013, -1.519], [1.364, 1.888, -1.519], [4.192, 3.996, -1.519], [4.5, 7.906, -1.519], [1.58, 3.888, -1.519], [7.111, 8.013, -1.519], [4.309, 0.045, -1.519], [4.382, 11.857, -1.519], [4.339, 10.824, 0.0], [4.352, 1.078, 0.0], [2.982, 4.062, 0.0], [5.709, 7.839, 0.0], [2.729, 9.947, 0.0], [5.962, 1.955, 0.0], [5.926, 9.839, 0.0], [2.766, 2.062, 0.0], [2.847, 5.996, 0.0], [5.844, 5.906, 0.0], [5.802, 4.873, 1.519], [2.89, 7.029, 1.519], [7.328, 10.013, 1.519], [1.364, 1.888, 1.519], [4.192, 3.996, 1.519], [4.5, 7.906, 1.519], [1.58, 3.888, 1.519], [7.111, 8.013, 1.519], [4.309, 0.045, 1.519], [4.382, 11.857, 1.519], [4.339, 10.824, 3.038], [4.352, 1.078, 3.038], [2.982, 4.062, 3.038], [5.709, 7.839, 3.038], [2.729, 9.947, 3.038], [5.962, 1.955, 3.038], [5.926, 9.839, 3.038], [2.766, 2.062, 3.038], [2.847, 5.996, 3.038], [5.844, 5.906, 3.038], [5.802, 4.873, 4.557], [2.89, 7.029, 4.557], [7.328, 10.013, 4.557], [1.364, 1.888, 4.557], [4.192, 3.996, 4.557], [4.5, 7.906, 4.557], [1.58, 3.888, 4.557], [7.111, 8.013, 4.557], [4.309, 0.045, 4.557], [4.382, 11.857, 4.557], [4.35, 10.834, 6.086], [4.345, 1.068, 6.087], [2.98, 4.056, 6.038], [5.71, 7.848, 6.038], [2.736, 9.96, 6.094], [5.956, 1.949, 6.091], [5.935, 9.846, 6.11], [2.761, 2.056, 6.105], [2.845, 5.991, 6.084], [5.849, 5.911, 6.087], [1.344, 1.857, 7.592], [4.208, 3.97, 7.56], [7.349, 10.048, 7.6], [5.805, 4.87, 7.593], [1.571, 3.867, 7.609], [2.884, 7.032, 7.59], [4.482, 7.931, 7.565], [7.124, 8.04, 7.61], [4.298, 0.065, 7.648], [4.401, 11.841, 7.644], [2.984, 4.046, 9.006], [5.714, 7.857, 9.006], [5.855, 5.93, 9.111], [5.96, 1.914, 9.141], [2.845, 5.974, 9.108], [2.734, 9.991, 9.153], [2.755, 2.065, 9.193], [4.335, 1.062, 9.203], [4.359, 10.843, 9.194], [5.938, 9.84, 9.187], [4.243, 4.024, 10.531], [1.548, 3.917, 10.619], [1.321, 1.865, 10.652], [4.463, 7.882, 10.536], [7.371, 10.043, 10.665], [5.812, 4.949, 10.67], [7.16, 7.985, 10.621], [2.892, 6.956, 10.665], [4.409, 11.842, 10.772], [4.285, 0.072, 10.786], [2.981, 4.106, 11.879], [5.73, 7.8, 11.886], [2.781, 9.875, 12.147], [5.914, 2.057, 12.122], [5.896, 9.654, 12.202], [5.803, 5.98, 12.224], [2.91, 5.925, 12.216], [2.819, 2.266, 12.245], [4.362, 10.828, 12.355], [4.349, 1.092, 12.37], [7.411, 9.74, 13.945], [1.233, 2.307, 13.959], [6.044, 5.163, 14.282], [2.763, 6.801, 14.261], [5.265, 8.069, 15.37], [4.577, 11.436, 14.977], [4.494, 0.762, 15.124], [3.593, 3.782, 15.432], [8.492, 9.741, 16.916], [2.651, 6.492, 17.394], [5.56, 5.355, 17.415], [5.744, 8.834, 18.254], [2.053, -0.092, 17.984], [7.814, 3.105, 17.889], [4.989, 0.861, 18.056], [5.28, 3.298, 19.846], [2.789, 5.13, 20.256], [2.919, 8.509, 19.924], [6.791, 10.957, 20.609], [2.334, 1.798, 20.747], [6.13, 4.704, 22.79], [3.798, 7.126, 22.644], [3.958, 10.389, 22.21], [-0.332, 1.327, 22.292]]}, "structure_relaxed_in_r2scan": {"lattice_angstrom": [[5.808, 0.0, 0.0], [2.884, 11.902, 0.0], [-2.182, -1.56, 40.346]], "species": ["In", "In", "In", "In", "In", "In", "In", "In", "In", "In", "In", "In", "Ga", "Ga", "O", "O", "O", "O", "O", "O", "Ga", "Ga", "O", "O", "Ga", "O", "Ga", "Ga", "O", "Ga", "O", "O", "O", "Ga", "Ga", "O", "O", "O", "O", "O", "Ga", "Ga", "O", "O", "O", "O", "Ga", "O", "Ga", "Ga", "O", "Ga", "Ga", "Ga", "Ga", "Ga", "O", "O", "O", "O", "O", "O", "Ga", "Ga", "Ga", "Ga", "O", "O", "O", "O", "O", "O", "Ga", "Ga", "Ga", "Ga", "O", "O", "O", "O", "O", "O", "Ga", "Ga", "Ga", "Ga", "O", "O", "O", "O", "O", "O", "Ga", "Ga", "Ga", "Ga", "O", "O", "O", "O", "O", "O", "Ga", "Ga", "Ga", "Ga", "O", "O", "O", "O", "O", "O", "Ga", "Ga", "Ga", "Ga", "O", "O", "O", "O", "O", "O", "Ga", "Ga", "Ga", "Ga", "O", "O", "O", "O", "O", "O", "Ga", "Ga", "Ga", "Ga", "O", "O", "O", "O", "O", "O", "Ga", "O", "Ga", "Ga", "O", "Ga", "O", "O", "O", "O", "Ga", "Ga", "O", "O", "O", "O", "O", "Ga", "Ga", "O", "O", "O", "Ga", "O", "Ga", "Ga", "O", "Ga", "O", "O", "Ga", "Ga", "O", "O", "O", "O", "O", "O", "Ga", "Ga", "In", "In", "In", "In", "In", "In", "In", "In", "In", "In", "In", "In", "In", "In", "In", "In", "In", "In", "In", "In", "In", "In", "In", "In"], "cartesian_positions_angstrom": [[2.778, 8.272, -20.164], [3.39, 10.145, -17.64], [6.003, 5.21, -17.474], [0.037, 2.044, -16.779], [4.938, 8.272, -15.441], [4.288, 11.327, -15.068], [4.159, 0.42, -14.973], [3.535, 3.818, -15.434], [2.671, 6.671, -14.355], [5.901, 5.249, -14.304], [7.493, 9.52, -14.004], [1.282, 2.316, -13.935], [4.346, 10.819, -12.394], [4.345, 1.09, -12.386], [5.896, 9.644, -12.181], [5.802, 6.025, -12.187], [2.904, 5.924, -12.212], [2.804, 2.266, -12.141], [2.794, 9.814, -12.119], [5.913, 2.074, -12.126], [2.993, 4.115, -11.861], [5.707, 7.825, -11.832], [4.405, 11.84, -10.784], [4.298, 0.069, -10.783], [5.821, 4.971, -10.659], [1.559, 3.944, -10.575], [2.877, 6.955, -10.669], [1.336, 1.867, -10.675], [4.257, 4.037, -10.508], [7.375, 10.044, -10.684], [7.14, 7.982, -10.557], [4.437, 7.891, -10.49], [2.764, 2.064, -9.152], [4.345, 1.058, -9.216], [4.354, 10.852, -9.216], [5.936, 9.851, -9.148], [5.972, 1.907, -9.144], [5.852, 5.938, -9.084], [2.725, 10.009, -9.14], [2.843, 5.978, -9.095], [2.984, 4.051, -9.013], [5.711, 7.866, -9.0], [4.3, 0.071, -7.645], [4.395, 11.841, -7.645], [1.576, 3.87, -7.582], [4.208, 3.98, -7.548], [5.808, 4.874, -7.588], [7.119, 8.039, -7.576], [2.885, 7.032, -7.592], [1.354, 1.858, -7.61], [4.483, 7.93, -7.54], [7.342, 10.054, -7.611], [4.345, 10.839, -6.099], [4.348, 1.067, -6.096], [2.977, 4.052, -6.05], [5.716, 7.854, -6.047], [2.726, 9.974, -6.085], [5.966, 1.935, -6.086], [5.932, 9.855, -6.079], [2.761, 2.052, -6.08], [2.841, 5.992, -6.076], [5.851, 5.913, -6.073], [5.802, 4.873, -4.557], [2.89, 7.029, -4.557], [7.328, 10.013, -4.557], [1.364, 1.888, -4.557], [4.192, 3.996, -4.557], [4.5, 7.906, -4.557], [1.58, 3.888, -4.557], [7.111, 8.013, -4.557], [4.309, 0.045, -4.557], [4.382, 11.857, -4.557], [4.339, 10.824, -3.038], [4.352, 1.078, -3.038], [2.982, 4.062, -3.038], [5.709, 7.839, -3.038], [2.729, 9.947, -3.038], [5.962, 1.955, -3.038], [5.926, 9.839, -3.038], [2.766, 2.062, -3.038], [2.847, 5.996, -3.038], [5.844, 5.906, -3.038], [5.802, 4.873, -1.519], [2.89, 7.029, -1.519], [7.328, 10.013, -1.519], [1.364, 1.888, -1.519], [4.192, 3.996, -1.519], [4.5, 7.906, -1.519], [1.58, 3.888, -1.519], [7.111, 8.013, -1.519], [4.309, 0.045, -1.519], [4.382, 11.857, -1.519], [4.339, 10.824, 0.0], [4.352, 1.078, 0.0], [2.982, 4.062, 0.0], [5.709, 7.839, 0.0], [2.729, 9.947, 0.0], [5.962, 1.955, 0.0], [5.926, 9.839, 0.0], [2.766, 2.062, 0.0], [2.847, 5.996, 0.0], [5.844, 5.906, 0.0], [5.802, 4.873, 1.519], [2.89, 7.029, 1.519], [7.328, 10.013, 1.519], [1.364, 1.888, 1.519], [4.192, 3.996, 1.519], [4.5, 7.906, 1.519], [1.58, 3.888, 1.519], [7.111, 8.013, 1.519], [4.309, 0.045, 1.519], [4.382, 11.857, 1.519], [4.339, 10.824, 3.038], [4.352, 1.078, 3.038], [2.982, 4.062, 3.038], [5.709, 7.839, 3.038], [2.729, 9.947, 3.038], [5.962, 1.955, 3.038], [5.926, 9.839, 3.038], [2.766, 2.062, 3.038], [2.847, 5.996, 3.038], [5.844, 5.906, 3.038], [5.802, 4.873, 4.557], [2.89, 7.029, 4.557], [7.328, 10.013, 4.557], [1.364, 1.888, 4.557], [4.192, 3.996, 4.557], [4.5, 7.906, 4.557], [1.58, 3.888, 4.557], [7.111, 8.013, 4.557], [4.309, 0.045, 4.557], [4.382, 11.857, 4.557], [4.336, 10.836, 6.098], [4.34, 1.064, 6.098], [2.97, 4.047, 6.046], [5.708, 7.849, 6.053], [2.719, 9.967, 6.088], [5.959, 1.927, 6.085], [5.923, 9.849, 6.08], [2.753, 2.047, 6.078], [2.833, 5.987, 6.072], [5.843, 5.909, 6.077], [1.335, 1.849, 7.617], [4.194, 3.97, 7.544], [7.322, 10.042, 7.609], [5.792, 4.868, 7.593], [1.558, 3.862, 7.576], [2.868, 7.024, 7.589], [4.468, 7.92, 7.546], [7.1, 8.029, 7.583], [4.28, 0.059, 7.642], [4.374, 11.831, 7.648], [2.96, 4.033, 9.001], [5.685, 7.849, 9.015], [5.823, 5.921, 9.097], [5.943, 1.89, 9.143], [2.815, 5.96, 9.086], [2.692, 9.995, 9.147], [2.732, 2.051, 9.149], [4.312, 1.048, 9.211], [4.32, 10.843, 9.217], [5.901, 9.837, 9.152], [4.22, 4.01, 10.499], [1.514, 3.917, 10.563], [1.28, 1.859, 10.696], [4.405, 7.861, 10.506], [7.318, 10.03, 10.678], [5.78, 4.949, 10.673], [7.101, 7.951, 10.572], [2.842, 6.929, 10.662], [4.355, 11.832, 10.786], [4.251, 0.058, 10.777], [2.945, 4.072, 11.837], [5.672, 7.788, 11.86], [2.73, 9.81, 12.126], [5.851, 2.077, 12.129], [5.845, 9.634, 12.144], [5.742, 5.98, 12.216], [2.845, 5.872, 12.19], [2.749, 2.255, 12.184], [4.295, 10.794, 12.377], [4.291, 1.081, 12.377], [7.394, 9.534, 13.97], [1.123, 2.327, 14.043], [5.894, 5.209, 14.369], [2.662, 6.613, 14.312], [4.966, 8.176, 15.419], [4.419, 11.356, 14.981], [4.31, 0.525, 15.02], [3.672, 3.539, 15.515], [8.372, 10.051, 17.015], [2.452, 6.816, 17.416], [5.326, 5.598, 17.431], [5.746, 8.917, 18.226], [2.342, 0.028, 17.808], [7.632, 3.444, 17.797], [5.216, 1.476, 17.7], [5.621, 3.414, 20.128], [3.219, 5.237, 20.091], [3.211, 8.551, 20.066], [7.264, 11.068, 20.435], [2.831, 1.85, 20.366], [6.749, 4.784, 22.843], [4.4, 6.982, 22.514], [4.282, 10.334, 22.382], [0.369, 1.326, 22.25]]}}], "notes_on_the_results": {"notes": ["in cell 4 the thin contact has sheared, changed its structure or lost its order, as most atoms in its middle have left its crystal's sites, and the interface energy includes what that gained", "the learned potential has this contact's own cell up to 4% from r²SCAN's, so its choice of cells, and the strain energy that the interface energy rests on, are less sure", "the valence edge is the highest level on the k-mesh, without spin–orbit coupling, so the gap and the hole barrier may be a little over this method's converged values"]}, "run_times": ["structure search with the learned potential PET-MAD, 5 runs (194 to 214 atoms): 629 to 822 s each on 16 vCPUs (AMD EPYC, Intel Xeon).", "r²SCAN relaxation, 4 runs (194 to 214 atoms): 424 to 708 s each on 16 vCPUs (Intel Xeon).", "r²SCAN single point (214 atoms): 2,113 s on 16 vCPUs (Intel Xeon).", "r²SCAN single point, 3 runs (194 to 206 atoms): 228 to 400 s each on 16 vCPUs (Intel Xeon)."]}